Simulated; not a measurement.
{"formula": "BaZnAsO", "space_group": "P-3m1", "property": "band gap", "method": {"name": "HSE06, without phonons or spin–orbit coupling, but for the values that name the coupling", "program": "dft"}, "notes": ["The change that spin–orbit coupling makes to the gap is from HSE06 made self-consistent with it.", "In our tests on 16 gaps under 4 eV, HSE06 with the coupling was 0.2 eV narrower than measured on average, and it can be 1 eV narrower in an ionic crystal."], "caution": "Some of these results are doubtful; see the notes after them.", "structure": {"cell": {"a": 4.423, "c": 10.302}, "sites": [["Ba", "2d", "1/3", "2/3", 0.1387], ["Zn", "2d", "1/3", "2/3", 0.6672], ["As", "2c", 0, 0, 0.3815], ["O", "2d", "1/3", "2/3", 0.8728]], "relaxed_in": "r²SCAN", "starting_structure": "a calculated one from the Alexandria database"}, "values": {"band_gap_eV": 0.33, "gap_type": "direct", "valence_top_at": "Γ", "conduction_bottom_at": "Γ", "least_direct_gap_eV": 0.33, "band_gap_with_spin_orbit_eV": 0.23, "least_direct_gap_with_spin_orbit_eV": 0.23}, "ground_state": {"method": "r²SCAN", "program": "dft", "energy_above_hull_meV_per_atom": 94, "band_gap_eV": 0.0, "magnetic_order": "none"}, "notes_on_the_results": {"notes": ["In so narrow a gap the coupling may have inverted the bands, which this calculation doesn't check.", "The remaining notes are on the crystal's structure and ground state.", "The ground state's bands, in r²SCAN, touch or overlap only slightly, and that functional can close a real gap."], "on_the_method": {"known_error": "In our tests on 27 semiconductors to which it gave under 1 eV, HSE06 missed the measured gap by 0.2 eV on average."}}, "run_times": {"this_property": ["HSE06 single point with band energies, 3 runs (8 atoms, 108 k-points): from 21 s to 25 s (both of those: bands at 4 k-points) on 16 vCPUs (AMD EPYC), summing to 69 s.", "r²SCAN+SOC single point with band energies (8 atoms, 243 k-points, with a search for the band edges over many further k-points): 12 s on 16 vCPUs (AMD EPYC).", "HSE06+SOC single point with band energies, 3 runs (8 atoms, 108 k-points): from 3.0 min (bands at 4 k-points) to 3.5 min (bands at 2 k-points) on 16 vCPUs (AMD EPYC), summing to 9.7 min.", "Together these used 2.9 vCPU-hours."]}}